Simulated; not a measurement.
{"formula": "FeCoZn2", "space_group": "P4mm", "property": "relaxed structure and formation energy", "method": {"name": "r²SCAN", "program": "dft", "known_error": "On magnetic metals in our tests, it missed measured formation enthalpies by 0.08 eV per atom and volumes by 2% on average. Its competing phases and elements may have used any of our builds. Put on one zero, their energies agreed within 0.13 meV per atom in nine of ten, but about one magnetic run in fifty ended in another state."}, "notes": ["A learned potential took the relaxation's first steps, and DFT finished it. No distortion of lower symmetry was looked for, except any that an order of spins or orbitals brings, so the crystal may be unstable against one.", "The hull is built from a list of measured and predicted phases of these elements, in the same method. Most of those were relaxed by a learned potential and then loosely by DFT, which in a few left the potential's cell as it was.", "In our tests the cohesive energies of 22 transition metals missed by 0.4 eV per atom on average, and a compound carries its elements' errors in proportion.", "The states at the Fermi level are averaged over about 0.1 eV.", "A label such as Zn1 counts that element's sites, in the structure's order.", "Our list of phases has no other structure of this formula, so none was compared.", "r²SCAN puts the magnetic metals Cr, Fe and Co too low in energy beside many of their compounds, so one that has been made can seem unstable, most of all where that element is among its competing phases. In our tests, the formation energies of CoSb, Co₂P, Zr₂Co, HfCo₂, FeGe, FeSi and Cr₃Si lay about 0.1 to 0.2 eV per atom above measured ones, but those of Pt's alloys with Cr or Fe (CrPt₃, FePt, FePt₃ and Fe₃Pt) lay about as far below.", "r²SCAN can give a metal moments that are too large, or that the real one lacks, and can choose the wrong order."], "values": {"formation_energy_eV_per_atom": -0.041, "energy_above_hull_meV_per_atom": 81, "cohesive_energy_eV_per_atom": 3.13, "band_gap_eV": 0.0, "states_at_fermi_level_per_eV_per_atom": 0.27, "unenhanced_sommerfeld_coefficient_mJ_per_K2_per_mol_of_atoms": 0.64, "density_g_per_cm3": 8.14, "volume_Å3_per_atom": 12.53, "magnetic_order": "antiferromagnetic", "kind_of_order_is_decided_in_this_method": true, "net_moment_μB_per_formula_unit": 0.0, "dimensions_of_bonding": 3, "is_polar": true, "nearest_neighbours_Å": {"Fe–Co": 2.41, "Co–Zn": 2.54, "Fe–Zn": 2.57}, "neighbours": {"Fe": "4 Co at 2.41 Å, 5 Zn (4 at 2.57 and 1 at 2.69 Å) and 4 Fe at 2.94 Å", "Co": "4 Fe at 2.41 Å and 5 Zn (4 at 2.54 and 1 at 2.73 Å)", "Zn1": "4 Co at 2.54 Å, 8 Zn (4 at 2.63 and 4 at 2.94 Å) and 1 Fe at 2.69 Å", "Zn2": "4 Fe at 2.57 Å, 8 Zn (4 at 2.63 and 4 at 2.94 Å) and 1 Co at 2.73 Å"}, "shortest_distances_of_other_pairs_Å": {"Co–Co": 2.94}, "lowest_mixture_of_other_formulas": [{"formula": "CoZn13", "space_group": "C2/m", "share_of_atoms": 0.538, "formation_energy_eV_per_atom": -0.047, "structure_is_from": "the Materials Project"}, {"formula": "Fe9Co7", "space_group": "Pm-3m", "share_of_atoms": 0.308, "formation_energy_eV_per_atom": -0.205, "structure_is_from": "the Materials Project"}, {"formula": "FeCo", "space_group": "Pm-3m", "share_of_atoms": 0.154, "formation_energy_eV_per_atom": -0.219, "structure_is_from": "the Materials Project"}], "energy_above_that_mixture_meV_per_atom": 81}, "structure": {"cell": {"a": 2.937, "c": 5.808}, "sites": [["Fe", "1a", 0, 0, 0], ["Co", "1b", 0.5, 0.5, 0.21], ["Zn", "1a", 0, 0, 0.4626], ["Zn", "1b", 0.5, 0.5, 0.7395]], "relaxed_in": "r²SCAN", "before_relaxation": {"source": "a calculated one from the Alexandria database", "space_group": "P4mm", "cell": {"a": 2.81, "c": 6.431}, "sites": [["Fe", "1a", 0, 0, 0], ["Co", "1b", 0.5, 0.5, 0.2053], ["Zn", "1a", 0, 0, 0.4527], ["Zn", "1b", 0.5, 0.5, 0.7423]]}}, "notes_on_the_results": {"notes": ["The formation energy is relative to ferromagnetic bcc Fe, ferromagnetic fcc Co (lower in r²SCAN than its usual form) and hcp Zn."]}, "run_times": {"relaxation_and_ground_state": ["The learned potential PET-OMat, first guess at the structure, which DFT may not use (4 atoms): 12 s on 4 vCPUs (Intel Xeon).", "r²SCAN single point, 23 runs: from 8 s (4 atoms, 968 k-points, light settings) to 49 s (8 atoms, 484 k-points, spin-polarised, light settings) on 4 vCPUs (Intel Xeon), summing to 8.2 min.", "r²SCAN single point, 6 runs (spin-polarised, light settings): from 6 s (8 atoms, 512 k-points) to 29 s (16 atoms, 250 k-points) on 16 vCPUs, summing to 91 s.", "r²SCAN relaxation (4 atoms, 726 k-points, spin-polarised, 6 steps): 28 s on 4 vCPUs (Intel Xeon).", "r²SCAN relaxation, 3 runs (spin-polarised): from 13 s (8 atoms, 400 k-points, 6 steps) to 23 s (8 atoms, 507 k-points, 7 steps) on 16 vCPUs, summing to 52 s.", "r²SCAN single point with band energies (8 atoms, 864 k-points, bands at 207 k-points, spin-polarised): 34 s on 16 vCPUs (Intel Xeon).", "Together these used 83 vCPU-minutes."]}}